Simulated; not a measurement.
{"formula": "GeSe", "space_group": "Pnma", "property": "a dopant's or impurity's charge states, levels and formation energy", "of": {"defect": "W on Ge's site"}, "series": ["Guests on Ge's site in GeSe (Pnma)", "W on Ge's site in different crystals"], "results": {"r²SCAN+rVV10": {"method": {"name": "r²SCAN+rVV10 supercell at one k-point, searched from several starting structures in PBEsol, corrected for its size, and set against HSE06's band edges", "program": "VASP 6.6.1 for the supercells and the alignment of the band edges, and our DFT code for the host's permittivities, gap in HSE06 and competing phases, with our own scripts for the search, the relaxations and the size correction", "known_error": "As it's run here, against 33 measured levels of 4d and 5d metals on a site (21 in Si or Ge), this method was 0.18 eV off on average, or 14% of the gap (35% at worst), and mostly too high, where guessing mid-gap is 26% off. Any that it didn't find in the gap (5) count as at its edge. That passed our mark. The tests of the method as it's run here weren't blind: the calculation, and our rules for which values count, were refined after results on those cases had been seen, though nothing was fitted to them. Formation energies were checked only for 8 interstitial 3d metals in Si, and were 0.43 eV (16%) from measured ones on average, and mostly too low.", "formation_energies": "They are VASP's, and aren't shifted to our DFT code's, since no repeat in that code gave one. Only one of the host's elements is set by our DFT code's formation energy of the host. VASP's PAW files here are lighter, and on 247 binary compounds such files' formation energies differed from our DFT code's by 2% on average, but by up to 0.6 eV an ion in oxides."}, "values": {"stable_charges": null, "transition_levels": null, "formation_energy_with_fermi_level_at_valence_band_top_eV": null, "formation_energy_with_fermi_level_in_mid_gap_eV": null}}, "HSE06": {"method": {"name": "HSE06 supercell at one k-point, with the atoms relaxed from where r²SCAN+rVV10 left them after a search in PBEsol, and corrected for its size", "program": "Our DFT code, after the semilocal runs in VASP 6.6.1, with our own scripts for the search, the relaxations and the size correction", "known_error": "As it's run here, against 33 measured levels of 4d and 5d metals on a site (21 in Si or Ge), this method was 0.12 eV off on average, or 10% of the gap (32% at worst), and mostly too high, where guessing mid-gap is 26% off. Any that it didn't find in the gap (6) count as at its edge. That passed our mark. The tests of the method as it's run here weren't blind: the calculation, and our rules for which values count, were refined after results on those cases had been seen, though nothing was fitted to them."}, "values": {"stable_charges": null, "transition_levels": null}}, "DD-RSH-CAM": {"method": {"name": "DD-RSH-CAM supercell at one k-point, with the atoms relaxed from where r²SCAN+rVV10 left them after a search in PBEsol, and corrected for its size", "program": "Our DFT code, after the semilocal runs in VASP 6.6.1, with our own scripts for the search, the relaxations and the size correction", "known_error": "As it's run here, against 31 measured levels of 4d and 5d metals on a site (21 in Si or Ge), this method was 0.17 eV off on average, or 13% of the gap (32% at worst), and mostly too high, where guessing mid-gap is 25% off. Any that it didn't find in the gap (6) count as at its edge. That passed our mark. It gave no value for 2 more. The tests of the method as it's run here weren't blind: the calculation, and our rules for which values count, were refined after results on those cases had been seen, though nothing was fitted to them."}, "values": {"stable_charges": null, "transition_levels": null}}}, "explaining_quantities": {"about": "These are for the first supercell, and the charges that came out stable, except those whose energy is only an estimate. Each functional relaxes from the last one's structure, and stops once it's predicted to gain under 8 meV more (16 in r²SCAN, after its first step), so distances may be a few hundredths of an Å off its own minimum, or still the last one's. One k-point can split bonds that should be equal, by as much as 6% for a soft centre in a narrow gap, and so a splitting of that size doesn't show a real distortion. A guest's move off its site may be false too. Orbitals are Kohn–Sham ones at the supercell's one k-point, which misses the band edges, and count from that functional's own valence-band top with no correction for the cell's charge, so they aren't transition levels. The nearest atoms needn't all be bonded.", "host_band_edges_on_r²SCAN+rVV10's_structure_with_the_mean_potentials_aligned": {"r²SCAN+rVV10": {"valence_band_top_eV": 0.0, "conduction_band_bottom_eV": 1.02}, "HSE06": {"valence_band_top_eV": -0.15, "conduction_band_bottom_eV": 1.21}}, "r²SCAN+rVV10": {"moments_and_shares": "within VASP's atomic spheres", "by_charge": {"+1": {"is_settled": false, "nearest_atoms_Å": {"Se": [2.61, 2.65], "Ge": [2.82, 2.84]}, "guest_off_its_site_Å": 0.87, "largest_move_of_a_host_atom_Å": 0.77, "the_cell's_moment_μB": 3, "moment_on_the_guest_μB": 2.23, "highest_filled_orbital": {"eV": -0.13, "percent_on_the_guest": 15}, "lowest_empty_orbital": {"eV": 0.81, "percent_on_the_guest": 50}}, "0": {"is_settled": false, "nearest_atoms_Å": {"Se": [2.61, 2.63], "Ge": [2.63, 2.68]}, "guest_off_its_site_Å": 0.92, "largest_move_of_a_host_atom_Å": 0.84, "the_cell's_moment_μB": 2, "moment_on_the_guest_μB": 1.61, "highest_filled_orbital": {"eV": 0.12, "percent_on_the_guest": 38}, "lowest_empty_orbital": {"eV": 0.8, "percent_on_the_guest": 53}}, "-1": {"is_settled": false, "nearest_atoms_Å": {"Se": [2.58, 2.63]}, "guest_off_its_site_Å": 0.94, "largest_move_of_a_host_atom_Å": 0.83, "moment_on_the_guest_μB": 0.79, "highest_filled_orbital": {"eV": 0.18, "percent_on_the_guest": 50}, "lowest_empty_orbital": {"eV": 0.68, "percent_on_the_guest": 48}}, "-2": {"is_settled": false, "nearest_atoms_Å": {"Se": [2.59, 2.6]}, "guest_off_its_site_Å": 0.89, "largest_move_of_a_host_atom_Å": 0.82, "the_cell's_moment_μB": 0, "highest_filled_orbital": {"percent_on_the_guest": 53}, "lowest_empty_orbital": {"eV": 1.24, "percent_on_the_guest": 30}}}}, "HSE06": {"moments_and_shares": "Hirshfeld's and Voronoi's, in our DFT code", "by_charge": {"+1": {"is_settled": false, "nearest_atoms_Å": {"Se": [2.62, 2.63], "Ge": [2.84, 2.85]}, "guest_off_its_site_Å": 0.86, "largest_move_of_a_host_atom_Å": 0.78, "the_cell's_moment_μB": 3, "moment_on_the_guest_μB": 2.26, "highest_filled_orbital": {"eV": -0.15, "percent_on_the_guest": 7}, "lowest_empty_orbital": {"eV": 1.29, "percent_on_the_guest": 30}}, "0": {"is_settled": false, "nearest_atoms_Å": {"Se": [2.58, 2.61, 2.64], "Ge": [2.64, 2.69]}, "guest_off_its_site_Å": 0.94, "largest_move_of_a_host_atom_Å": 0.85, "the_cell's_moment_μB": 2, "moment_on_the_guest_μB": 1.67, "highest_filled_orbital": {"eV": 0.23, "percent_on_the_guest": 28}, "lowest_empty_orbital": {"eV": 1.33, "percent_on_the_guest": 30}}, "-1": {"is_settled": false, "nearest_atoms_Å": {"Se": [2.57, 2.62]}, "guest_off_its_site_Å": 0.96, "largest_move_of_a_host_atom_Å": 0.86, "moment_on_the_guest_μB": 0.82, "highest_filled_orbital": {"eV": 0.21, "percent_on_the_guest": 35}, "lowest_empty_orbital": {"eV": 1.15, "percent_on_the_guest": 27}}, "-2": {"is_settled": false, "nearest_atoms_Å": {"Ge": [2.47], "Se": [2.57, 2.58]}, "guest_off_its_site_Å": 0.92, "largest_move_of_a_host_atom_Å": 0.85, "the_cell's_moment_μB": 0, "highest_filled_orbital": {"eV": 0.35, "percent_on_the_guest": 37}, "lowest_empty_orbital": {"eV": 1.64, "percent_on_the_guest": 14}}}}, "DD-RSH-CAM": {"moments_and_shares": "Hirshfeld's and Voronoi's, in our DFT code", "by_charge": {"+1": {"is_settled": false, "nearest_atoms_Å": {"Se": [2.62, 2.64], "Ge": [2.85, 2.87]}, "guest_off_its_site_Å": 0.85, "largest_move_of_a_host_atom_Å": 0.77, "the_cell's_moment_μB": 3, "moment_on_the_guest_μB": 2.29, "highest_filled_orbital": {"eV": -0.14, "percent_on_the_guest": 5}, "lowest_empty_orbital": {"eV": 1.28, "percent_on_the_guest": 28}}, "0": {"is_settled": false, "nearest_atoms_Å": {"Se": [2.57, 2.61, 2.64], "Ge": [2.67, 2.71]}, "guest_off_its_site_Å": 0.93, "largest_move_of_a_host_atom_Å": 0.84, "the_cell's_moment_μB": 2, "moment_on_the_guest_μB": 1.73, "highest_filled_orbital": {"eV": 0.26, "percent_on_the_guest": 27}, "lowest_empty_orbital": {"eV": 1.3, "percent_on_the_guest": 28}}, "-1": {"is_settled": false, "nearest_atoms_Å": {"Se": [2.57, 2.62]}, "guest_off_its_site_Å": 0.95, "largest_move_of_a_host_atom_Å": 0.85, "highest_filled_orbital": {"eV": 0.24, "percent_on_the_guest": 34}, "lowest_empty_orbital": {"eV": 1.14, "percent_on_the_guest": 26}}, "-2": {"is_settled": false, "nearest_atoms_Å": {"Se": [2.57, 2.58]}, "largest_move_of_a_host_atom_Å": 0.85, "the_cell's_moment_μB": 0, "highest_filled_orbital": {"eV": 0.32, "percent_on_the_guest": 36}, "lowest_empty_orbital": {"eV": 1.61, "percent_on_the_guest": 13}}}}}, "structure": {"host": {"relaxed_in": "r²SCAN+rVV10", "relaxed_by": "our DFT code", "cell": {"a": 10.967, "b": 3.797, "c": 4.549}, "sites": [["Ge", "4c", 0.1245, 0.25, 0.1161], ["Se", "4c", 0.3517, 0.25, 0.9891]], "starting_structure": "a measured one from the Crystallography Open Database"}, "defect_in_r²SCAN+rVV10": {"supercell_vectors_Å": [[0.0, -3.797, -9.098], [0.0, -11.391, 0.0], [-10.967, 0.0, -4.549]], "the_16_nearest_atoms_from_the_guest_by_charge_Å": {"+1, not settled": [["Se", 0.91, 1.94, 1.36], ["Se", 0.91, -1.95, 1.38], ["Se", -2.07, -0.04, 1.6], ["Se", 2.51, -0.01, -0.84], ["Ge", -1.79, 1.68, -1.39], ["Ge", -1.74, -1.73, -1.42], ["Se", -2.23, -0.02, -3.18], ["Ge", 0.78, 3.83, -0.36], ["Ge", 0.73, -3.86, -0.32], ["Se", 1.09, 1.92, -3.3], ["Se", 1.08, -1.94, -3.31], ["Ge", -1.78, 1.96, 3.23], ["Ge", -1.7, -2.02, 3.27], ["Ge", 0.79, -0.05, 4.17], ["Ge", 3.47, -1.82, 1.81], ["Ge", 3.44, 1.88, 1.84]], "0, not settled": [["Se", 0.93, 1.92, 1.35], ["Se", 0.96, -1.91, 1.37], ["Se", -2.07, -0.05, 1.59], ["Ge", -1.61, 1.52, -1.41], ["Se", 2.48, 0.01, -0.9], ["Ge", -1.62, -1.59, -1.42], ["Ge", 0.67, -3.8, -0.29], ["Ge", 0.68, 3.82, -0.31], ["Se", -2.15, -0.02, -3.3], ["Se", 1.12, -1.91, -3.41], ["Se", 1.12, 1.94, -3.39], ["Ge", 0.89, -0.01, 4.05], ["Ge", -1.83, 1.95, 3.22], ["Ge", 3.51, -1.8, 1.74], ["Ge", 3.49, 1.9, 1.76], ["Ge", -1.86, -2.0, 3.4]], "-1, not settled": [["Ge", -1.5, -1.39, -1.45], ["Se", 0.9, 1.98, 1.29], ["Se", 0.93, -1.97, 1.3], ["Ge", -1.56, 1.41, -1.43], ["Se", -2.04, -0.02, 1.59], ["Se", 2.45, 0.0, -0.94], ["Ge", 0.58, -3.79, -0.42], ["Ge", 0.63, 3.83, -0.43], ["Ge", 0.9, -0.01, 3.89], ["Se", -2.17, 0.02, -3.4], ["Se", 1.11, 1.94, -3.49], ["Ge", -1.88, 1.98, 3.18], ["Se", 1.12, -1.94, -3.54], ["Ge", 3.49, -1.83, 1.57], ["Ge", 3.46, 1.92, 1.6], ["Ge", -1.93, -1.97, 3.48]], "-2, not settled": [["Ge", -1.5, -1.37, -1.4], ["Ge", -1.55, 1.42, -1.34], ["Se", 0.87, 1.99, 1.31], ["Se", 0.91, -1.97, 1.33], ["Se", 2.41, 0.0, -0.95], ["Se", -2.03, 0.0, 1.62], ["Ge", 0.49, -3.75, -0.4], ["Ge", 0.57, 3.82, -0.41], ["Ge", 0.89, -0.01, 3.86], ["Se", -2.25, 0.04, -3.38], ["Se", 1.07, 1.95, -3.52], ["Se", 1.08, -1.93, -3.57], ["Ge", 3.48, -1.84, 1.55], ["Ge", 3.45, 1.92, 1.58], ["Ge", -1.93, 1.98, 3.24], ["Se", -3.94, -1.82, -0.87]]}}}, "notes": {"on all the methods": ["Charges from +4 to −4 were calculated, in a supercell of 48 atoms whose images lie 9.9 Å apart. There, at one mean-value k-point, away from Γ, VASP relaxed 44 defect structures with PBEsol, and then, with r²SCAN+rVV10, the best at each charge that the defect held. A relaxation stops, often at its first step in the second functional, once it is predicted to gain under 4 meV more in the first or 8 meV in the second (16 after its first step), and that gain is counted. One that runs out of steps may have up to 50 meV left. The size correction (after Kumagai and Oba) uses a static permittivity of 17 to 22 by axis.", "Only the nearest neighbours are listed, so longer bonds may be left out.", "Every value leaves out spin–orbit coupling, which in r²SCAN+rVV10 narrows the host's gap by 0.02 eV (2%). It is strong in the 5d shell of W, so any level or spin that involves that shell is less sure.", "The host was relaxed with its symmetry kept. On a coarser k-mesh that both codes took, VASP's gap with the supercell's PAW files differs from our DFT code's in HSE06 by −0.004 eV (−0.3%), and in DD-RSH-CAM by +0.037 eV (+2.8%).", "DD-RSH-CAM's share of exact exchange comes from the electronic permittivity in r²SCAN, and wasn't made self-consistent. Fitted to the screening in the random-phase approximation on r²SCAN's bands, its inverse range is 1.23 Å⁻¹.", "The search can miss a lower structure. In the quickest 59 settled defects of a random sample, twelve further random starting structures at each charge that they held lowered the least energy at some Fermi level by over 0.1 eV in 8, in r²SCAN's first supercell, and by up to 1.3 eV (26% of that gap). This record's search had no such random structures.", "These energies are the first supercell's alone, at one k-point. ", "To scale any error here, 0.1 eV is 7.4% of this crystal's gap in HSE06. The tests and other runs of ours that the methods' notes cite mostly used earlier builds of the programs."], "on r²SCAN+rVV10": ["The band edges are HSE06's, by our DFT code, 1.4 eV apart, with the top placed by VASP. Aligned by the mean electrostatic potential, HSE06's valence-band top lies 0.15 eV below r²SCAN+rVV10's, and its conduction-band bottom 0.19 eV above r²SCAN+rVV10's, whose gap is 1.02 eV with the supercell's settings. Unless it is said below, a deep level stays put while those edges move, so its depth changes by that edge's shift.", "The defect's levels aren't settled, since at a charge of +4, +3, +2 and −4 a rearrangement reached the far half of the cell. Started from the same rearrangement, the perfect supercell gains nothing that matters in PBEsol, so the rearrangement is the defect's own, and reaches too far for this cell.", "The study goes on without counting those runs of the defect, so none of the numbers below is settled. That leaves no calculated state at a charge of +4, +3 and −4, though one there may be stable. It may lie far lower, so any formation energy below may be far too high, and any charge beyond those that were calculated is a guess. As the Fermi level rises through the gap, the defect's charge goes from +1 to 0, then −1, then −2. (+1/0) lies 0.60 eV above the valence-band top and 0.75 eV below the conduction-band bottom. (0/−1) lies 0.75 eV above the valence-band top and 0.61 eV below the conduction-band bottom. (−1/−2) lies 0.90 eV above the valence-band top and 0.46 eV below the conduction-band bottom.", "These energies put the crystal 12 meV per atom above its competing phases of other formulas, which is within the functional's error, so it is taken as level with them, which narrows the chemical potentials' range or fixes them.", "At a charge of −1 the defect can capture a hole from the valence-band top, which frees 0.75 eV. Its luminescence isn't settled, since its levels aren't, so these numbers are only for information. The atoms then move, by 5.1 amu^½ Å in mass-weighted distance, and give 0.30 eV to phonons, so the emission peaks at 0.45 eV. Of that relaxation, 0.04 eV is the correction for the cell's size, mostly for the ions' polarisation beyond it. The motion and its forces are only those within the cell. By the forces that set off that motion, the phonons' mean energy is 18 meV, and so the Huang–Rhys factor is 16. That makes the band 0.17 eV wide at half its height in the cold, and 0.30 eV at 300 K. The two states' parabolas cross 0.17 eV up, which is the classical barrier to capture without light. Any error in HSE06's gap passes into these energies.", "At a charge of +4, +3, +2, 0, −2 and −4 at least one starting structure didn't settle, or moved atoms too far out for this cell, and is left out. Where W has a partly filled d or f shell, its levels are less sure, since r²SCAN misplaces such a shell.", "These further numbers aren't settled. States at a charge of +4, +3, +2 and −4 aren't counted, since a rearrangement reached the far half of the cell. If they are counted, then by r²SCAN+rVV10's own states, at +4, +3, +2, +1, 0, −1, −2, −3 and −4, the uncounted state at a charge of +4 misses being stable by 0.87 eV, the uncounted state at a charge of +3 misses being stable by 0.54 eV, the uncounted state at a charge of +2 misses being stable by 0.65 eV and the uncounted state at a charge of −4 misses being stable by 0.49 eV.", "The chemical potentials rest on energies at 0 K in r²SCAN+rVV10, by our DFT code, of the elements, the host and any competing phases, each relaxed within its symmetry and searched for lower magnetic states in small cells. Those phases were picked from lists of known and predicted crystals by earlier calculations and learned potentials' estimates, so one may have been missed. Unmeasured cells that seem to be only the host with a little of the guest weren't counted."], "on HSE06": ["The defect's levels aren't settled, since at a charge of +4, +3, +2 and −4 a rearrangement reached the far half of the cell. Started from the same rearrangement, the perfect supercell gains nothing that matters in PBEsol, so the rearrangement is the defect's own, and reaches too far for this cell. The study goes on without counting those runs of the defect, so none of the numbers below is settled. That leaves no calculated state at a charge of +4, +3 and −4, though one there may be stable. It may lie far lower, so any formation energy below may be far too high, and any charge beyond those that were calculated is a guess.", "Our DFT code then relaxed the perfect cell and eleven of the defect's structures in HSE06, on the same lattice but without dispersion forces. The perfect cell's atoms moved by up to 0.01 Å, which gained 0.01 eV, and the defect's structures were given the same moves beforehand. The valence-band top and the gap of 1.37 eV are HSE06's by our DFT code for the crystal's own cell, whose atoms were relaxed likewise, but on a k-mesh and with its symmetry kept. That widened the gap by 0.01 eV.", "At each structure's end our DFT code searched for a lower electronic state, with the net spin free. The atoms were held in that search, so it can miss a state that is lower only once they have moved. For the states that count it found none more than 0.03 eV lower.", "As the Fermi level rises through the gap, the defect's charge goes from +1 to 0, then −1, then −2. (+1/0) lies 0.74 eV above the valence-band top and 0.63 eV below the conduction-band bottom. (0/−1) lies 0.88 eV above the valence-band top and 0.48 eV below the conduction-band bottom. (−1/−2) lies 1.00 eV above the valence-band top and 0.36 eV below the conduction-band bottom.", "Counting from the valence-band top, the study from r²SCAN+rVV10's energies, in HSE06's gap of 1.36 eV on r²SCAN's structure, has (+1/0) at 0.60 eV; (0/−1) at 0.75 eV; (−1/−2) at 0.90 eV.", "The defect's own relaxation in HSE06 gained 0.03 eV at +2, 0.02 eV at +1, 0.04 eV at 0, 0.03 eV at −1, 0.03 eV at −2 and 0.02 eV at −3.", "At a charge of 0 the defect can capture a hole from the valence-band top, which frees 0.74 eV. Its luminescence isn't settled, since its levels aren't, so these numbers are only for information. The atoms then move, by 5.8 amu^½ Å in mass-weighted distance, and give 0.40 eV to phonons, so the emission peaks at 0.34 eV. Of that relaxation, 0.04 eV is the correction for the cell's size, mostly for the ions' polarisation beyond it. The motion and its forces are only those within the cell. By the forces that set off that motion, the phonons' mean energy is 19 meV, and so the Huang–Rhys factor is 21. That makes the band 0.20 eV wide at half its height in the cold, and 0.34 eV at 300 K. The two states' parabolas cross 0.07 eV up, which is the classical barrier to capture without light. Any error in HSE06's gap passes into these energies.", "At a charge of +4, +3, +2, 0, −2 and −4 at least one starting structure didn't settle, or moved atoms too far out for this cell, and is left out. Where W has a partly filled d or f shell, its levels are less sure, since its starting structures and spins come from semilocal functionals, and a hybrid too can misplace such a shell.", "These further numbers aren't settled. States at a charge of +4, +3, +2 and −4 aren't counted, since a rearrangement reached the far half of the cell before the hybrid's own relaxation. If they are counted, then by HSE06's own states, at +4, +3, +2, +1, 0, −1, −2, −3 and −4, the uncounted state at a charge of +4 misses being stable by 0.99 eV, the uncounted state at a charge of +3 misses being stable by 0.59 eV, the uncounted state at a charge of +2 misses being stable by 0.34 eV and the uncounted state at a charge of −4 misses being stable by 0.65 eV."], "on DD-RSH-CAM": ["The defect's levels aren't settled, since at a charge of +4, +3, +2 and −4 a rearrangement reached the far half of the cell. Started from the same rearrangement, the perfect supercell gains nothing that matters in PBEsol, so the rearrangement is the defect's own, and reaches too far for this cell. The study goes on without counting those runs of the defect, so none of the numbers below is settled. That leaves no calculated state at a charge of +4, +3 and −4, though one there may be stable. It may lie far lower, so any formation energy below may be far too high, and any charge beyond those that were calculated is a guess.", "Our DFT code then relaxed the perfect cell and eleven of the defect's structures in DD-RSH-CAM, on the same lattice but without dispersion forces. The perfect cell's atoms moved by up to 0.01 Å, which gained 0.01 eV, and the defect's structures were given the same moves beforehand. The valence-band top and the gap of 1.31 eV are DD-RSH-CAM's by our DFT code for the crystal's own cell, whose atoms were relaxed likewise, but on a k-mesh and with its symmetry kept. That hardly changed the gap. DD-RSH-CAM's share of exact exchange falls from 100% at short range to 8% at long range, which is the inverse of the crystal's electronic permittivity, and is half way between at 0.4 Å.", "At each structure's end our DFT code searched for a lower electronic state, with the net spin free. The atoms were held in that search, so it can miss a state that is lower only once they have moved. For the states that count it found none more than 0.03 eV lower.", "As the Fermi level rises through the gap, the defect's charge goes from +1 to 0, then −1, then −2. (+1/0) lies 0.74 eV above the valence-band top and 0.56 eV below the conduction-band bottom. (0/−1) lies 0.91 eV above the valence-band top and 0.40 eV below the conduction-band bottom. (−1/−2) lies 0.98 eV above the valence-band top and 0.32 eV below the conduction-band bottom.", "Counting from the valence-band top, the study from r²SCAN+rVV10's energies, in HSE06's gap of 1.4 eV, has (+1/0) at 0.60 eV; (0/−1) at 0.75 eV; (−1/−2) at 0.90 eV. That puts (+1/0) 0.75 eV, (0/−1) 0.61 eV and (−1/−2) 0.46 eV below HSE06's conduction-band bottom.", "The defect's own relaxation in DD-RSH-CAM gained 0.03 eV at +2, 0.02 eV at +1, 0.04 eV at 0, 0.03 eV at −1, 0.02 eV at −2 and 0.02 eV at −3.", "At a charge of 0 the defect can capture a hole from the valence-band top, which frees 0.74 eV. Its luminescence isn't settled, since its levels aren't, so these numbers are only for information. The atoms then move, by 5.8 amu^½ Å in mass-weighted distance, and give 0.37 eV to phonons, so the emission peaks at 0.37 eV. Of that relaxation, 0.04 eV is the correction for the cell's size, mostly for the ions' polarisation beyond it. The motion and its forces are only those within the cell. By the forces that set off that motion, the phonons' mean energy is 18 meV, and so the Huang–Rhys factor is 21. That makes the band 0.19 eV wide at half its height in the cold, and 0.33 eV at 300 K. The two states' parabolas cross 0.09 eV up, which is the classical barrier to capture without light. Any error in DD-RSH-CAM's gap passes into these energies.", "At a charge of +4, +3, +2, 0, −2 and −4 at least one starting structure didn't settle, or moved atoms too far out for this cell, and is left out. Where W has a partly filled d or f shell, its levels are less sure, since its starting structures and spins come from semilocal functionals, and a hybrid too can misplace such a shell.", "These further numbers aren't settled. States at a charge of +4, +3, +2 and −4 aren't counted, since a rearrangement reached the far half of the cell before the hybrid's own relaxation. If they are counted, then by DD-RSH-CAM's own states, at +4, +3, +2, +1, 0, −1, −2, −3 and −4, the uncounted state at a charge of +4 misses being stable by 0.99 eV, the uncounted state at a charge of +3 misses being stable by 0.62 eV, the uncounted state at a charge of +2 misses being stable by 0.35 eV and the uncounted state at a charge of −4 misses being stable by 0.68 eV."]}, "run_times": ["HSE06 single point, with a search for lower states, in our DFT code, 2 runs (48 atoms): 153 to 404 s each on 8 vCPUs (AMD EPYC, Intel Xeon).", "HSE06 relaxation, with a search for lower states, in our DFT code, 12 runs (48 atoms): 397 to 2,382 s each on 8 vCPUs (AMD EPYC, Intel Xeon).", "HSE06 band edges of the host in our DFT code, 2 runs (8 atoms): 10 to 13 s each on 16 vCPUs (AMD EPYC).", "HSE06 relaxation of the host's own cell in our DFT code (8 atoms): 38 s on 8 vCPUs (Intel Xeon).", "DD-RSH-CAM single point, with a search for lower states, in our DFT code, 2 runs (48 atoms): 207 to 668 s each on 8 vCPUs (AMD EPYC, Intel Xeon).", "DD-RSH-CAM relaxation, with a search for lower states, in our DFT code, 12 runs (48 atoms): 141 to 2,676 s each on 8 vCPUs (AMD EPYC, Intel Xeon).", "DD-RSH-CAM band edges of the host in our DFT code, 2 runs (8 atoms): 14 to 18 s each on 16 vCPUs (AMD EPYC).", "DD-RSH-CAM relaxation of the host's own cell in our DFT code (8 atoms): 96 s on 8 vCPUs (Intel Xeon)."]}